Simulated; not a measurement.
{"formula": "AgPd3O6", "space_group": "Cmmm", "property": "optical response and colour of a metal", "method": {"name": "r²SCAN", "program": "dft", "known_error": "In our tests on 21 metals, its reflectance near 633 nm missed the measured one by 4 percentage points in the median, but by 19 to 28 in copper, TiN and AuAl₂, and in an earlier test by 38 in VN."}, "notes": ["The spectrum is that of independent particles, without local fields or spin–orbit coupling. The free electrons' damping isn't calculated, but taken as 0.1 eV. The transitions between bands are smeared by 0.1 eV, and their lifetimes, which would smooth peaks and dips, are left out.", "A reflectance is a flat surface's at normal incidence, and the colour is that of its mirror reflection in daylight. They and ε are means over polarisations. The film is free-standing and has that mean ε, and the sunlight is AM1.5G. The sphere is far smaller than the wavelength, and a value for a range is a mean over photon energy. The dip is the lowest clear local minimum from 390 to 750 nm, and its place is only rough.", "These are the figures of the magnetic order that is given, and can change much with that order. The plasma energy and colour can be far off if the moments are false.", "The lowest plasmon is taken as the first energy at which ε₁ rises through zero with an ε₂ under 2, or under 5 if that zero is sharp. The strongest peak of energy loss can lie far higher. Over 8 eV ε₁ often grazes zero, so the plasmon can be many eV wide, and another zero could have counted. Its energy hasn't been tested against measurement.", "The remaining notes are on the crystal's structure and ground state.", "Without a U, r²SCAN can turn an insulating oxide or halide with moments into a metal.", "r²SCAN can give a metal moments that are too large, or that the real one lacks, and can choose the wrong order."], "values": {"unscreened_plasma_energy_of_free_electrons_eV": 1.85, "least_unscreened_plasma_energy_over_polarisations_eV": 1.49, "polarisation_of_plasmon_and_onset": "along c", "lowest_plasmon_eV": 8.37, "interband_onset_eV": null, "reflectance_percent": {"450 nm": 44, "550 nm": 45, "633 nm": 45, "650 nm": 48}, "permittivity_at_633_nm": {"ε1": 4.8, "ε2": 16}, "dip_in_reflectance": {"wavelength_nm": 600, "reflectance_percent": 42}, "interband_ε2": {"0.5 eV": 2.7, "0.75 eV": 2.1, "1 eV": 4.7, "1.25 eV": 8.8, "1.5 eV": 13, "2 eV": 14, "3 eV": 14, "5 eV": 5.5}, "colour_CIELAB": {"L*": 72, "a*": 0, "b*": -1, "C*": 1}, "sunlight_absorbed_by_an_opaque_piece_percent": 57, "daylight_through_a_10_nm_film_percent": 29, "width_of_hyperbolic_range_eV": 0.06, "absorption_of_a_small_sphere_in_water_um2_per_um3": {"400 to 700 nm": 14, "700 to 1350 nm": 2.5}, "mean_interband_ε2_from_800_to_2500_nm": 6.2}, "structure": {"cell": {"a": 7.262, "b": 10.221, "c": 3.081}, "sites": [["Ag", "2a", 0, 0, 0], ["Pd", "2b", 0.5, 0, 0], ["Pd", "4f", 0.25, 0.25, 0.5], ["O", "4j", 0, 0.1617, 0.5], ["O", "8p", 0.2012, 0.3711, 0]], "relaxed_in": "r²SCAN", "starting_structure": "a calculated one from the Open Quantum Materials Database"}, "ground_state": {"method": "r²SCAN", "program": "dft", "energy_above_hull_meV_per_atom": 0, "magnetic_order": "ferromagnetic"}, "notes_on_the_results": {"notes": ["The free electrons' plasma energy is 1.85 eV (1.7 along a, 1.5 along b and 2.2 along c). The plasmon is given for light polarised along c, where the crystal conducts best. That polarisation's ε₁ first rises through zero at 0.56 eV, but with an ε₂ of 4.3 that is too damped to count as a plasmon. With such a loss a zero counts only if its width is under a fifth of its energy, and this one's width is 0.14 eV, which depends on the assumed damping. The lowest zero that is sharp, or has little loss, is the plasmon at 8.37 eV.", "Up to 8 eV, the mean ε₂ of the transitions between bands has a local peak of 24 at 1.8 eV. For light polarised along c, the ε₂ of the transitions between bands is already over 1 at 0.3 eV, the lowest energy that is looked at, so no onset is given. A clear window, in which it stays under 1 just above the plasmon, is looked for only where the plasmon lies under 5 eV.", "At 633 nm, depending on the polarisation, it reflects 43% along a, 50% along b and 43% along c, a contrast of 8 points by the unrounded values.", "The absorption of a small sphere of it in water has no strong, clear peak between 0.5 and 5 eV, but rises to 63 μm² per μm³ by 5 eV. The sphere's plasmon needs ε₁ near −3.5 and a small ε₂.", "From 0.42 eV to 0.48 eV the crystal is hyperbolic: ε₁ is negative for one polarisation and positive for another, and in both larger in size than ε₂. The loss matters least at 0.44 eV, where ε is 2.0 + 6.2i along a, 6.9 + 4.4i along b and −10 + 7.6i along c. Its lower end is set by the positive ε₁, and just beyond it ε is 4.7 + 5.2i along b. Its upper end is set by the negative ε₁, and just beyond it ε is −5.4 + 5.9i along c."]}, "run_times": {"this_property": ["r²SCAN single point with independent-particle optics (10 atoms, 768 k-points, 192-point k-mesh for the optics, 108 bands, k·p interpolation between the k-points, spin-polarised): 38 s on 16 vCPUs (AMD EPYC)."]}}